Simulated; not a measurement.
{"formula": "Ba3MoO6", "space_group": "P2_1/c", "property": "electronic permittivity and Born charges", "method": {"name": "HSE06 perturbation theory, with the ions held, on the structure from r²SCAN", "program": "dft", "known_error": "In our tests of HSE06 on 19 crystals without moments, the electronic permittivity was typically 2% from the measured one, and at worst 35% too low."}, "notes": ["The indices and the reflectance, at normal incidence, hold well below the gap and above the vibrations, and the polarisability is by Clausius and Mossotti's relation. A single permittivity is a mean over directions, and the single index and the reflectance follow from the mean electronic permittivity. The principal indices are listed lowest first, and the birefringence is their spread.", "Tensors have x along a and y in the plane of a and b, and a Born tensor is that of the atom at its site's listed position, with a row for each direction of the field. An element's sites are numbered in the structure's order.", "The structure's stability wasn't tested in HSE06.", "The remaining notes are on the crystal's structure and ground state.", "The gap in r²SCAN is typically 20 to 30% too narrow, by our tests."], "values": {"electronic_permittivity": 4.2, "refractive_index": 2.05, "principal_refractive_indices": [2.036, 2.051, 2.059], "birefringence": 0.022, "reflectance_below_the_gap": 0.118, "electronic_polarisability_Å3_per_formula_unit": 20.8, "electronic_permittivity_tensor": [[4.22, 0, -0.04], [0, 4.21, 0], [-0.04, 0, 4.17]], "born_charges_e": [{"site": "Ba1", "mean": 3.3, "tensor": [[3.25, -0.32, 0.4], [0.1, 3.38, 0.1], [-0.26, 0.19, 3.27]]}, {"site": "Ba2", "mean": 2.73, "tensor": [[2.82, -0.15, -0.15], [-0.19, 2.75, 0.06], [0.04, 0.19, 2.63]]}, {"site": "Mo", "mean": 7.73, "tensor": [[7.79, -0.19, -0.05], [-0.29, 7.63, -0.18], [-0.21, -0.01, 7.77]]}, {"site": "O1", "mean": -2.76, "tensor": [[-2.1, -0.04, -0.77], [-0.06, -1.74, 0.4], [-0.69, 0.33, -4.44]]}, {"site": "O2", "mean": -2.74, "tensor": [[-3.58, 1.39, 0.35], [1.29, -2.83, -0.19], [0.45, -0.21, -1.81]]}, {"site": "O3", "mean": -2.75, "tensor": [[-2.67, -1.27, 0.39], [-1.32, -3.69, 0.6], [0.43, 0.68, -1.89]]}]}, "structure": {"cell": {"a": 6.138, "b": 6.291, "c": 10.621, "beta": 124.56}, "sites": [["Ba", "2a", 0, 0, 0], ["Ba", "4e", 0.259, 0.0399, 0.7477], ["Mo", "2d", 0.5, 0, 0.5], ["O", "4e", 0.2007, 0.0384, 0.2911], ["O", "4e", 0.2896, 0.6749, 0.0413], ["O", "4e", 0.3901, 0.251, 0.0583]], "relaxed_in": "r²SCAN", "starting_structure": "a calculated one from the Alexandria database"}, "ground_state": {"method": "r²SCAN", "program": "dft", "energy_above_hull_meV_per_atom": 23, "magnetic_order": "none"}, "run_times": {"this_property": ["HSE06 single point (20 atoms, 18 k-points): 15 s on 16 vCPUs (AMD EPYC).", "HSE06 DFPT permittivity and Born charges with their ground state (20 atoms, 18 k-points, further k-points of its own for the field's response): 60 s on 32 vCPUs (AMD EPYC).", "Together these used 36 vCPU-minutes."]}}